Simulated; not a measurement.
{"formula": "Y4Mg3Pt", "space_group": "P4/mmm", "property": "magnetic ground state among collinear orders", "method": {"name": "r²SCAN", "program": "dft", "known_error": "On metals with no moment on V to Ni or in an f shell in our tests, it told rightly whether a magnet has a net moment or is an antiferromagnet in 4 of 7, gave moments to 7 of 18 that have no magnetic order, and made weak magnets' moments several times too large. Its competing phases and elements may have used any of our builds. Put on one zero, their energies agreed within 0.13 meV per atom in nine of ten, but about one magnetic run in fifty ended in another state."}, "notes": ["The moments are spins alone, and a site's is that within a sphere whose radius is about 0.4 of its atom's shortest bond.", "A label such as Y1 counts that element's sites, in the structure's order.", "The values with spin–orbit coupling rest on a further run, with no atom moved and the spins started along c. All the others leave it out."], "caution": "Some of these results are doubtful; see the notes after them.", "structure": {"cell": {"a": 3.661, "c": 15.349}, "sites": [["Y", "2g", 0, 0, 0.1315], ["Y", "2g", 0, 0, 0.3954], ["Mg", "1c", 0.5, 0.5, 0], ["Mg", "2h", 0.5, 0.5, 0.26], ["Pt", "1d", 0.5, 0.5, 0.5]], "relaxed_in": "r²SCAN", "starting_structure": "a calculated one from the Alexandria database"}, "values": {"magnetic_order": "antiferromagnetic", "kind_of_order_is_decided_in_this_method": false, "net_moment_μB_per_formula_unit": 0.0, "site_moments_μB": {"Y1": [0.16, -0.16]}, "with_spin_orbit": {"sizes_of_spin_moments_μB": {"Y": {"from": 0.0, "to": 0.17}}}, "without_it_on_the_same_k_points": {"sizes_of_spin_moments_μB": {"Y": {"from": 0.0, "to": 0.17}}}, "list_of_orders": [{"order": "parallel spins (0.1 μB on Y)", "energy_meV_per_magnetic_atom": 0}, {"order": "the ground state's order (spins opposed in all of the Y1–Y1 pairs at 4.07 Å)", "energy_meV_per_magnetic_atom": 0.1}, {"order": "no moments", "energy_meV_per_magnetic_atom": 6.0}]}, "ground_state": {"method": "r²SCAN", "program": "dft", "energy_above_hull_meV_per_atom": 41}, "notes_on_the_results": {"notes": ["By their coarse meshes of k-points, the list's energies can be several meV off.", "The magnetic order is undecided, since the lowest states are too close to rank with confidence. One of them has a net moment of 0.6 μB per formula unit, and the values are for another. Spins are parallel out to 3.66 Å, and opposed in all of the Y1–Y1 pairs at 4.04 Å and in none at 5.18 Å. The spins form (001) layers 4.0 to 11.3 Å apart, two up and two down. DFT often gives a metal weak moments that the real one lacks, so this one's may not be real.", "This is the lowest state found from 11 collinear starts. The list's distances and energies, per magnetic atom, are from rougher runs with fewer k-points, on the structure relaxed from parallel spins. With the two compared states relaxed and with the full k-points, this state lies 1.8 meV per magnetic atom below parallel spins. The atoms that count as magnetic here are half of the Y."]}}